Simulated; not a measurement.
{"formula": "PdTeO4", "space_group": "C2/c", "property": "effective masses", "method": {"name": "r²SCAN without spin–orbit coupling or phonons, as the bare bands' conductivity masses, averaged over each edge's carriers at 300 K", "program": "The DFT code and BoltzTraP2 26.3.1"}, "notes": ["A carrier's mass is the harmonic mean over directions.", "The distance to the next band is the least at one k-point, among the states within 0.1 eV of the edge.", "Spin–orbit coupling on its heavy atoms can change the masses markedly.", "Coordinates of k are in the reciprocal axes of the conventional cell.", "The remaining notes are on the crystal's structure and ground state.", "In our tests on compounds of Rh, Ir, Pd, Pt or Au with oxygen or a halogen, the gap in r²SCAN was typically 30 to 50% narrower than HSE06's, which may itself be too wide."], "caution": "Some of these results are doubtful; see the notes after them.", "values": {"electron_mass_mₑ": 1.6, "electron_masses_by_direction_mₑ": {"at 19° from c": 0.82, "at 19° from the normal to the bc plane": 2.2, "along b": 3.9}, "electron_density_of_states_mass_mₑ": 1.9, "effective_density_of_conduction_states_at_300_K_per_cm3": 6.4e+19, "conduction_bottom_at": "Γ", "distance_to_the_next_conduction_band_eV": 0.66, "hole_mass_mₑ": 7.7, "hole_masses_by_direction_mₑ": {"along b": 4.7, "normal to the ab plane": 6.4, "along a": 48}, "hole_density_of_states_mass_mₑ": 18, "effective_density_of_valence_states_at_300_K_per_cm3": 1.9e+21, "valence_top_at": "zone-boundary point k = (1, 0, 0)", "distance_to_the_next_valence_band_eV": 0.03}, "structure": {"cell": {"a": 8.417, "b": 7.208, "c": 6.479, "beta": 93.08}, "sites": [["Pd", "4c", 0.25, 0.25, 0], ["Te", "4e", 0, 0.5131, 0.25], ["O", "8f", 0.0202, 0.3226, 0.0372], ["O", "8f", 0.2163, 0.4287, 0.7677]], "relaxed_in": "r²SCAN", "starting_structure": "a calculated one from the Alexandria database"}, "ground_state": {"method": "r²SCAN", "program": "dft", "energy_above_hull_meV_per_atom": 165, "magnetic_order": "none"}, "notes_on_the_results": {"notes": ["HSE06 puts the valence top near k = (0.63, 0, 0.02), so the holes' masses may differ from these.", "The gap of these bands, 1.31 eV, is well under HSE06's with spin–orbit coupling, 2.38, so their edges may be other states than the real ones, or have other shapes.", "The remaining notes are on the crystal's structure and ground state.", "Another structure of this formula, one built by analogy with a form of NiTeO₄, in space group P2_1/c, lies 97 meV per atom below the crystal."], "on_the_method": {"known_error": "We have no test on bands as narrow as its holes', whose masses depend strongly on the functional, and whose real carriers often hop as small polarons."}}, "run_times": {"this_property": ["r²SCAN single point with band energies, 5 runs (12 atoms, 48 k-points): from 4 s (bands at 89 k-points) to 20 s (bands at 302 k-points) on 16 vCPUs, summing to 58 s.", "r²SCAN single point with band energies (12 atoms, 48 k-points, bands at 1 k-point): 8 s on 4 vCPUs (Intel Xeon).", "BoltzTraP2, band interpolation and Boltzmann transport (12 atoms, 5 bands, 612 irreducible k-points): 8 s on 4 vCPUs (AMD EPYC).", "Together these used 17 vCPU-minutes."]}}